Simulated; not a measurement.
{"formula": "Sc4AsTe4", "space_group": "C2/m", "property": "surface energy and work function", "of": {"face": "(0 0 1)", "termination": "Te, with Sc at 0.97 Å and Te at 1.74 Å beneath it as cut"}, "method": {"name": "r²SCAN+rVV10 on a slab", "program": "dft", "known_error": "In our r²SCAN tests, work functions were 0.2 eV too low on average and up to 0.7 (37 faces of 16 crystals), and five elements' mean surface energies within 21% of measurement; compounds' are untested."}, "notes": ["The surface stress is rough: in our test on one face of a metal, it went from 0.8 to 1.9 N/m with the mesh and the thickness.", "The cut breaks 7.3 Sc–Te (2.93 Å) bonds per nm², for the two new faces together.", "The slab is bare and stoichiometric. A learned potential (PET-OMat) chose its cut and starting positions, from which r²SCAN+rVV10 relaxed it. A reconstruction may have been missed, and no other thickness was tried.", "The values leave out spin–orbit coupling."], "structure": {"cell": {"a": 13.505, "b": 4.038, "c": 9.969, "beta": 120.14}, "sites": [["Sc", "4i", 0.1919, 0, 0.2908], ["Sc", "4i", 0.4101, 0, 0.0918], ["As", "2a", 0, 0, 0], ["Te", "4i", 0.1945, 0, 0.7977], ["Te", "4i", 0.4009, 0, 0.5962]], "relaxed_in": "r²SCAN+rVV10", "starting_structure": "a guess, made by putting other elements into another crystal's structure, and relaxing or resizing it with learned potentials", "slab": {"atoms": 18, "thickness_A": 17.2, "surface_cell": {"a": 4.04, "b": 7.05, "gamma": 106.6}}}, "values": {"surface_energy_J_per_m2": 0.44, "work_function_eV": 4.54, "tensile_surface_stress_averaged_over_directions_N_per_m": 0.3, "outer_atoms_move_out_from_slab_middle_A": {"Te": 0.04}}, "ground_state": {"method": "r²SCAN+rVV10", "program": "dft", "energy_above_hull_meV_per_atom": 11, "magnetic_order": "none"}, "run_times": {"this_property": ["The learned potential PET-OMat, first guess at the structure, which DFT may not use (9 atoms): 9 s on 4 vCPUs (AMD EPYC).", "The learned potential PET-OMat, screening and relaxations of candidate slabs, 3 runs (at most 112 atoms): from 28 s (1 face) to 2.0 min (18 faces) on 16 vCPUs, summing to 3.0 min.", "r²SCAN+rVV10 relaxation in a fixed cell, 4 runs (cell with vacuum): from 31 s (18 atoms, 81 k-points, 4 steps) to 95 s (36 atoms, 16 k-points, 4 steps) on 16 vCPUs, summing to 3.6 min.", "r²SCAN+rVV10 single point, 7 runs: from 20 s (9 atoms, 828 k-points) to 78 s (9 atoms, 966 k-points) on 16 vCPUs, summing to 4.6 min.", "Together these used 3.0 vCPU-hours.", "These runs were for 4 cuts of its faces together."]}}